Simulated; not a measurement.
{"formula": "Cs3Li2PuBr8", "space_group": "P-3m1", "property": "orbital make-up of the electronic states", "method": {"name": "r²SCAN+U (U = 1 eV on Pu), with Löwdin's projections of the states", "program": "dft", "known_error": "We haven't tested it with a U on an f shell, and without a U another choice of orbitals often changes a share by 10 to 60% of itself, and typically moves a centre by 0.1 eV, or by 0.3 for an early metal's d and 0.7 for a metal's p."}, "notes": ["The DFT code projects the states on free atoms' orbitals, made orthogonal by Löwdin's method, and our own script averages over energy, so counts and shares are approximate.", "A shell's centre is the mean energy of the middle 80% of its filled states, over all its element's atoms, and its marks are the means around their 10% and 90% points. Its count includes its share of the bonds, so a formally empty shell has one too.", "Energies are from the valence-band top, and states are counted down to −12 eV, or −17 for Cs 5p, Pu 6d and Br 4p. A shell may have gaps between its marks, so its centre is a mean and needn't be a level. Weight in a distant band can pull a mark far out, and the centre too.", "The U lowers the filled states of the shell that it acts on and raises the empty ones, so these figures depend on its size.", "In reality the 5f states of Pu are much changed by spin–orbit coupling and by correlation, which are left out, so their figures are only a rough guide.", "The shares of the highest filled and the lowest empty state are means over any states that are degenerate with them. Those within 0.3 eV can differ, since a flatter band nearby can outweigh that state.", "The rest of the states lies in shells that aren't named, such as most elements' outer s, or in no orbital, as between the atoms. Most metals' empty p shells aren't projected on, so their neighbours' counts and shares take in part of that weight.", "The empty d shell of Cs isn't projected on, so the other atoms' shares take in part of that weight.", "The d shell of Pu is wide enough to take in part of the neighbours' states, so its weight in the filled states can be too high.", "These states are calculated without spin–orbit coupling, which would split Br 4p and Cs 5p.", "The remaining notes are on the crystal's structure and ground state.", "r²SCAN+U can choose the wrong magnetic order, or give one to a crystal that really has none."], "caution": "The crystal's structure or ground state is in some doubt; see the notes after the results.", "values": {"filled_shells": {"Cs 5p": {"electrons_per_atom": 6.0, "centre_eV": -7.36, "lower_mark_eV": -7.5, "upper_mark_eV": -7.3}, "Pu 6d": {"electrons_per_atom": 2.0, "centre_eV": null, "lower_mark_eV": null, "upper_mark_eV": -2.2}, "Pu 5f": {"electrons_per_atom": 5.3, "centre_eV": -0.77, "lower_mark_eV": -2.2, "upper_mark_eV": -0.2}, "Br 4p": {"electrons_per_atom": 5.6, "centre_eV": -1.76, "lower_mark_eV": -3.0, "upper_mark_eV": -0.3}}, "shares_within_0.3_eV_of_the_valence_band_top_percent": {"Br 4p": 74, "Pu 5f": 25, "the rest": 1}, "shares_within_0.3_eV_of_the_conduction_band_bottom_percent": {"Pu 5f": 92, "Br 4p": 7, "the rest": 2}, "shares_of_the_highest_filled_state_percent": {"Br 4p": 98, "Pu 5f": 1, "the rest": 1}, "shares_of_the_lowest_empty_state_percent": {"Pu 5f": 93, "Br 4p": 5, "the rest": 2}, "other_spins_edge_below_the_valence_band_top_eV": 0.01, "other_spins_edge_above_the_conduction_band_bottom_eV": 1.7, "top_and_bottom_have_opposite_spins": false}, "structure": {"cell": {"a": 7.841, "c": 10.161}, "sites": [["Cs", "1a", 0, 0, 0], ["Cs", "2d", "1/3", "2/3", 0.361], ["Li", "2d", "1/3", "2/3", 0.7983], ["Pu", "1b", 0, 0, 0.5], ["Br", "2d", "1/3", "2/3", 0.0284], ["Br", "6i", 0.1677, 0.8323, 0.6705]], "relaxed_in": "r²SCAN+U (U = 1 eV on Pu)", "starting_structure": "a calculated one from the Alexandria database"}, "ground_state": {"method": "r²SCAN+U", "program": "dft", "energy_above_hull_meV_per_atom": 61, "magnetic_order": "ferromagnetic", "kind_of_order_is_decided_in_this_method": false}, "notes_on_the_results": {"notes": ["Part of Pu 6d lies far down, among the s bands, which pull its lower mark down to −14.4 eV, and can pull its centre too, which comes out at −4.87 eV, so neither is given as a value.", "The highest energy at which Cs 5p holds most of the states is −7.22 eV, and the next band begins 3.25 eV above that.", "The remaining notes are on the crystal's structure and ground state.", "The ground state's moments on plutonium are the spins alone, without the orbital moments that spin–orbit coupling brings. The real moments on plutonium, and their order, may be quite different, or they may vanish.", "The magnetic order is undecided, since the lowest states are too close to rank with confidence. The spins lie 7.8 Å or more apart and hardly couple, so they would be paramagnetic at all but the lowest temperatures.", "The electrons with a U may settle in several states, and this is the lowest that a search found in this cell."]}, "run_times": {"this_property": ["r²SCAN+U single point with density of states (14 atoms, 48 k-points, 384-point k-mesh for the density of states, spin-polarised): 2.6 min on 16 vCPUs (Intel Xeon)."]}}